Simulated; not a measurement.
{"material": "amorphous B₀.₈Ti₀.₂O₁.₆ on GaN", "family": "amorphous insulators on GaN and silicon carbide", "design": {"channel": "GaN", "host": "B", "guest": "Ti", "share": 0.2, "nitrogen": 0}, "what": "one cell of amorphous B₀.₈Ti₀.₂O₁.₆", "formula": "Ti10B40O80", "method": "Quenched from the melt with the learned potential PET-MAD, which also gave the vibrations, and relaxed with its cell in r²SCAN (our DFT code). The gap with vibrations is from one snapshot, so its difference from the gap at rest is noisy. A gap is at Γ. It passes over one filled level for every 20 anions, and up to as many empty ones that are spread over fewer than ten atoms. The optical permittivity is from r²SCAN in VASP.", "check_against_measurements": {"summary": "Barriers for holes were compared with 18 photoemission values from three groups, mostly of simple oxides on GaN. A change of insulator within one group's values was 0.63 eV off, against 1.03 eV for predicting no change, but among the metal oxides alone it was hardly better than predicting no change. Barriers for electrons failed the same check (1.6 eV off, no better than no change), and oxynitrides, the interface's own dipole and the other properties are unchecked.", "properties": {"barrier for holes": {"bar": "missed, with an error in a change of 0.63 eV, where 0.5 was allowed and predicting no change gives 1.03", "least_change_taken_as_resolved": "0.65 eV"}}, "failed": {"barrier for electrons": "an error in a change of 1.63 eV, against a bar of 0.50 and 1.60 for predicting no change"}}, "known_limit": "Against 12 measured cases on GaN and SiC, ten of this method's conduction edges were within about 0.8 eV, as often high as low. MgO's was about 3 eV too low, and that of an oxide of Al and Ti 1.5 eV too high. So a change in the barrier for electrons between insulators was no better than predicting none.", "caveats": ["By our own rule, a cell is partly crystallised if its cations' strongest Bragg peak is over half a perfect crystal's. Glassy ones have 0.15 to 0.4 of it, and some lie between.", "The hybrid's gaps of these glasses can miss those of real films by about 2 eV either way. Silica's is 9.9 eV against a measured 8.9 (Afanas'ev and Stesmans, 2000), and MgO's barriers on GaN are 2.3 eV for holes and 0.1 for electrons, against a measured 1.2 and 2.8 (Supardan and colleagues, 2019)."], "quench_ps": 13.8, "partly_crystallised": false, "density_g_cm3": 1.799, "optical_permittivity_zz": 2.293, "gap_ev": {"r2scan": 4.106, "hse06": 5.429, "dielectric_dependent_pbe0": 8.196, "dielectric_dependent_pbe0_with_vibrations": 7.986}, "cations": {"B": {"anions_around": 2.975, "median_bond_angstrom": 1.367}, "Ti": {"anions_around": 4.6, "median_bond_angstrom": 1.822}}, "largest_force_left_ev_angstrom": 0.022, "structure_from_learned_potential": {"lattice_angstrom": [[12.483, 0.0, 0.0], [0.0, 12.483, 0.0], [0.0, 0.0, 12.483]], "sites_fractional": [["O", 0.0609, 0.7981, 0.2733], ["B", 0.8831, 0.1343, 0.5721], ["B", 0.5066, 0.5492, 0.7487], ["O", 0.105, 0.5221, 0.9491], ["O", 0.4983, 0.2546, 0.6728], ["O", 0.1324, 0.6412, 0.8052], ["O", 0.3582, 0.3184, 0.3265], ["O", 0.5403, 0.0977, 0.3029], ["B", 0.3904, 0.8535, 0.424], ["O", 0.5293, 0.9526, 0.1813], ["B", 0.7422, 0.6824, 0.5042], ["O", 0.4272, 0.9163, 0.34], ["O", 0.3211, 0.7431, 0.7562], ["Ti", 0.7578, 0.6843, 0.2565], ["O", 0.3741, 0.7466, 0.4273], ["O", 0.5759, 0.1468, 0.8137], ["O", 0.5635, 0.3299, 0.8326], ["O", 0.8382, 0.6719, 0.5564], ["B", 0.8476, 0.734, 0.9914], ["O", 0.9152, 0.28, 0.3901], ["O", 0.9772, 0.9251, 0.3893], ["O", 0.31, 0.68, 0.9299], ["Ti", 0.193, 0.7688, 0.8444], ["O", 0.3759, 0.4794, 0.2281], ["O", 0.9058, 0.0671, 0.4893], ["B", 0.7071, 0.5618, 0.7183], ["O", 0.2544, 0.4443, 0.4295], ["O", 0.0411, 0.1778, 0.0172], ["B", 0.955, 0.9691, 0.4876], ["B", 0.0065, 0.7147, 0.2299], ["B", 0.0533, 0.8488, 0.3702], ["Ti", 0.4914, 0.0685, 0.436], ["O", 0.2889, 0.8762, 0.9437], ["O", 0.6868, 0.9953, 0.8052], ["B", 0.545, 0.3515, 0.1046], ["O", 0.6792, 0.7909, 0.1985], ["B", 0.4253, 0.5691, 0.191], ["B", 0.2849, 0.3422, 0.4044], ["O", 0.7212, 0.3176, 0.9394], ["B", 0.6232, 0.9719, 0.5938], ["O", 0.2148, 0.7088, 0.5684], ["O", 0.9022, 0.6377, 0.9883], ["B", 0.4073, 0.3764, 0.2486], ["B", 0.8559, 0.6758, 0.6655], ["B", 0.5556, 0.6524, 0.5579], ["O", 0.0884, 0.7636, 0.9794], ["O", 0.4334, 0.5916, 0.8185], ["Ti", 0.3499, 0.7652, 0.5793], ["O", 0.1072, 0.6352, 0.4298], ["B", 0.0999, 0.1443, 0.2955], ["O", 0.8359, 0.2315, 0.5545], ["O", 0.6813, 0.0739, 0.183], ["O", 0.0714, 0.4587, 0.5834], ["B", 0.5842, 0.0417, 0.2222], ["O", 0.0703, 0.4621, 0.7734], ["B", 0.2562, 0.1536, 0.4197], ["Ti", 0.3728, 0.7613, 0.0536], ["B", 0.8243, 0.4451, 0.6118], ["B", 0.1504, 0.7218, 0.4814], ["B", 0.6126, 0.3103, 0.9288], ["O", 0.4741, 0.4796, 0.6715], ["B", 0.7447, 0.03, 0.105], ["O", 0.7859, 0.6357, 0.739], ["O", 0.5601, 0.0258, 0.6667], ["O", 0.4794, 0.3229, 0.1869], ["O", 0.3474, 0.1023, 0.4404], ["O", 0.8364, 0.4112, 0.508], ["O", 0.9888, 0.1641, 0.8358], ["O", 0.1252, 0.8234, 0.4488], ["B", 0.6192, 0.5271, 0.1709], ["B", 0.9814, 0.2141, 0.9342], ["O", 0.6514, 0.7044, 0.5612], ["O", 0.5509, 0.288, 0.0166], ["O", 0.1762, 0.103, 0.3618], ["O", 0.7037, 0.9543, 0.0381], ["B", 0.5442, 0.2421, 0.7696], ["O", 0.8125, 0.226, 0.7962], ["O", 0.7259, 0.4786, 0.6478], ["O", 0.8497, 0.0612, 0.0969], ["O", 0.7205, 0.9288, 0.6289], ["O", 0.5079, 0.7787, 0.0192], ["O", 0.6115, 0.5753, 0.7676], ["O", 0.0509, 0.9447, 0.0291], ["O", 0.9812, 0.9171, 0.5794], ["O", 0.5921, 0.9692, 0.4908], ["B", 0.0078, 0.3187, 0.3454], ["O", 0.3651, 0.8596, 0.1662], ["Ti", 0.975, 0.8624, 0.7106], ["O", 0.5338, 0.5859, 0.2067], ["B", 0.5109, 0.4669, 0.5688], ["B", 0.3655, 0.9311, 0.8983], ["O", 0.9081, 0.4488, 0.6829], ["O", 0.8499, 0.9073, 0.7684], ["B", 0.8622, 0.3084, 0.4809], ["O", 0.547, 0.5532, 0.5111], ["O", 0.1066, 0.865, 0.7814], ["O", 0.0603, 0.6407, 0.1672], ["O", 0.4422, 0.9757, 0.8564], ["O", 0.9105, 0.1106, 0.6755], ["Ti", 0.0405, 0.6255, 0.0259], ["B", 0.0153, 0.8475, 0.0022], ["B", 0.7513, 0.9423, 0.7347], ["O", 0.5115, 0.3697, 0.5202], ["B", 0.0179, 0.458, 0.6768], ["O", 0.4735, 0.6965, 0.6137], ["B", 0.1042, 0.541, 0.8395], ["B", 0.5999, 0.0519, 0.7655], ["B", 0.9027, 0.1695, 0.7679], ["O", 0.2377, 0.2577, 0.4553], ["O", 0.7201, 0.5594, 0.1949], ["O", 0.8985, 0.7076, 0.2371], ["Ti", 0.1194, 0.4924, 0.4503], ["B", 0.3613, 0.6696, 0.8316], ["O", 0.5406, 0.187, 0.5015], ["O", 0.949, 0.7209, 0.6989], ["B", 0.5165, 0.2699, 0.5666], ["O", 0.7379, 0.6751, 0.3972], ["Ti", 0.9944, 0.0639, 0.0943], ["O", 0.9044, 0.2902, 0.9511], ["O", 0.0751, 0.2516, 0.2927], ["O", 0.9073, 0.8274, 0.0], ["B", 0.4378, 0.9078, 0.2288], ["Ti", 0.6441, 0.8263, 0.0633], ["O", 0.054, 0.0763, 0.2238], ["O", 0.6069, 0.4414, 0.1049], ["O", 0.3672, 0.6443, 0.1392], ["B", 0.811, 0.2802, 0.8936], ["O", 0.035, 0.4242, 0.3556], ["O", 0.3757, 0.9014, 0.5244], ["O", 0.7398, 0.738, 0.9935]]}, "structure_after_r2scan": {"lattice_angstrom": [[11.963, 0.226, -0.068], [0.226, 13.455, -0.016], [-0.068, -0.016, 12.571]], "sites_fractional": [["O", 0.0421, 0.8017, 0.275], ["B", 0.877, 0.1294, 0.5727], ["B", 0.4974, 0.5448, 0.7362], ["O", 0.1292, 0.5257, 0.9544], ["O", 0.5066, 0.2505, 0.6444], ["O", 0.121, 0.6586, 0.8391], ["O", 0.3532, 0.3353, 0.3073], ["O", 0.5112, 0.0836, 0.2955], ["B", 0.3722, 0.8443, 0.4225], ["O", 0.5245, 0.9342, 0.1954], ["B", 0.7479, 0.6618, 0.4973], ["O", 0.4034, 0.9038, 0.3406], ["O", 0.3125, 0.738, 0.7508], ["Ti", 0.7671, 0.6597, 0.2546], ["O", 0.3627, 0.743, 0.4185], ["O", 0.5543, 0.1606, 0.804], ["O", 0.562, 0.3327, 0.8007], ["O", 0.8441, 0.6583, 0.5571], ["B", 0.8761, 0.7429, 0.0081], ["O", 0.9362, 0.2792, 0.4096], ["O", 0.9703, 0.9277, 0.3923], ["O", 0.3202, 0.6872, 0.9263], ["Ti", 0.1944, 0.7808, 0.8481], ["O", 0.3625, 0.4934, 0.2203], ["O", 0.9022, 0.0673, 0.4895], ["B", 0.7083, 0.5595, 0.7183], ["O", 0.2609, 0.4488, 0.4275], ["O", 0.0331, 0.1466, 0.019], ["B", 0.9455, 0.9709, 0.4891], ["B", 0.0179, 0.7127, 0.2281], ["B", 0.0335, 0.842, 0.3747], ["Ti", 0.5002, 0.0919, 0.438], ["O", 0.3048, 0.8746, 0.9271], ["O", 0.677, 0.0185, 0.8053], ["B", 0.5289, 0.3737, 0.079], ["O", 0.6852, 0.7699, 0.2126], ["B", 0.419, 0.5727, 0.1838], ["B", 0.2921, 0.3544, 0.3966], ["O", 0.7098, 0.3186, 0.9292], ["B", 0.6112, 0.9844, 0.5979], ["O", 0.2021, 0.6866, 0.5586], ["O", 0.9393, 0.6581, 0.9868], ["B", 0.3925, 0.3944, 0.2292], ["B", 0.8513, 0.6755, 0.6653], ["B", 0.5541, 0.6409, 0.547], ["O", 0.121, 0.7848, 0.9935], ["O", 0.4156, 0.584, 0.8009], ["Ti", 0.3369, 0.7483, 0.5671], ["O", 0.095, 0.6287, 0.4123], ["B", 0.1083, 0.1643, 0.3045], ["O", 0.8416, 0.2263, 0.5598], ["O", 0.6753, 0.0487, 0.2019], ["O", 0.0839, 0.4723, 0.582], ["B", 0.5708, 0.0217, 0.2307], ["O", 0.107, 0.4935, 0.7671], ["B", 0.2684, 0.1746, 0.433], ["Ti", 0.3761, 0.7605, 0.0534], ["B", 0.8417, 0.4439, 0.6284], ["B", 0.1304, 0.7048, 0.4748], ["B", 0.5987, 0.3262, 0.9038], ["O", 0.4719, 0.4776, 0.6594], ["B", 0.7451, 0.0091, 0.1261], ["O", 0.782, 0.6337, 0.7359], ["O", 0.545, 0.0426, 0.6635], ["O", 0.4573, 0.3465, 0.1558], ["O", 0.3552, 0.1172, 0.4708], ["O", 0.856, 0.3971, 0.533], ["O", 0.9667, 0.1304, 0.8421], ["O", 0.0932, 0.8008, 0.4577], ["B", 0.6217, 0.5217, 0.1593], ["B", 0.9655, 0.1794, 0.9386], ["O", 0.6495, 0.693, 0.5439], ["O", 0.5212, 0.3296, 0.9821], ["O", 0.1866, 0.1286, 0.376], ["O", 0.7081, 0.9368, 0.0597], ["B", 0.5395, 0.2475, 0.7474], ["O", 0.7999, 0.2212, 0.791], ["O", 0.7366, 0.4773, 0.6577], ["O", 0.8511, 0.043, 0.1184], ["O", 0.7046, 0.934, 0.6393], ["O", 0.5181, 0.7746, 0.0269], ["O", 0.6044, 0.5723, 0.7597], ["O", 0.0718, 0.9416, 0.0708], ["O", 0.9626, 0.9204, 0.582], ["O", 0.5861, 0.9861, 0.4926], ["B", 0.0178, 0.3241, 0.3534], ["O", 0.3567, 0.8522, 0.1619], ["Ti", 0.9602, 0.8655, 0.7108], ["O", 0.5333, 0.5777, 0.1978], ["B", 0.5163, 0.4658, 0.5602], ["B", 0.3792, 0.9327, 0.8893], ["O", 0.9289, 0.4615, 0.6972], ["O", 0.8376, 0.9132, 0.7801], ["B", 0.8774, 0.3023, 0.4987], ["O", 0.5537, 0.5463, 0.5058], ["O", 0.0981, 0.8641, 0.782], ["O", 0.0902, 0.6632, 0.1602], ["O", 0.4525, 0.9848, 0.8552], ["O", 0.8887, 0.0982, 0.6761], ["Ti", 0.0854, 0.6445, 0.0171], ["B", 0.0404, 0.8541, 0.0326], ["B", 0.7384, 0.9544, 0.7428], ["O", 0.5247, 0.3762, 0.5095], ["B", 0.0407, 0.4761, 0.6807], ["O", 0.4659, 0.6798, 0.602], ["B", 0.1204, 0.5553, 0.8501], ["B", 0.5832, 0.0691, 0.7631], ["B", 0.8838, 0.1519, 0.7688], ["O", 0.2605, 0.2752, 0.4556], ["O", 0.7271, 0.5503, 0.1821], ["O", 0.9125, 0.6788, 0.2349], ["Ti", 0.12, 0.4976, 0.4463], ["B", 0.3572, 0.6679, 0.8238], ["O", 0.5632, 0.2081, 0.4723], ["O", 0.933, 0.7356, 0.6999], ["B", 0.5315, 0.2798, 0.5444], ["O", 0.7506, 0.6383, 0.3935], ["Ti", 0.9999, 0.0562, 0.1178], ["O", 0.8905, 0.2566, 0.9558], ["O", 0.0858, 0.2649, 0.2926], ["O", 0.9296, 0.8301, 0.0314], ["B", 0.425, 0.8952, 0.2336], ["Ti", 0.6563, 0.8147, 0.0805], ["O", 0.0576, 0.0971, 0.2418], ["O", 0.6087, 0.4421, 0.0943], ["O", 0.3637, 0.6496, 0.1344], ["B", 0.7988, 0.2673, 0.8899], ["O", 0.0348, 0.4236, 0.3605], ["O", 0.3527, 0.8791, 0.5256], ["O", 0.7633, 0.7399, 0.011]]}, "run_times": ["r²SCAN and HSE06 on the channel's crystal in our DFT code (4 atoms): 11 s on 16 vCPUs (Intel Xeon).", "melt, quench and vibrations of the glass with PET-MAD, 6 runs (130 atoms): 1,421 to 1,975 s each on 4 vCPUs (Intel Xeon).", "r²SCAN relaxation of the glass in our DFT code, 6 runs (130 atoms): 247 to 1,695 s each on 16 vCPUs (AMD EPYC, Intel Xeon).", "levels of the glass in our DFT code, once with HSE06 and twice with dielectric-dependent PBE0, 6 runs (130 atoms): 277 to 676 s each on 16 vCPUs (AMD EPYC).", "melt and quench of the insulator on the channel with PET-MAD, 10 runs (307 atoms): 823 to 2,162 s each on 16 vCPUs (AMD EPYC, Intel Xeon).", "r²SCAN relaxation of the stack in our DFT code, 10 runs (397 atoms): 432 to 955 s each on 16 vCPUs (AMD EPYC, Intel Xeon)."]}